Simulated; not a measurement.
{"formula": "NbFeIrPt", "space_group": "I-4m2", "property": "optical response and colour of a metal", "method": {"name": "r²SCAN", "program": "dft", "known_error": "In our tests on 21 metals, its reflectance near 633 nm missed the measured one by 4 percentage points in the median, but by 19 to 28 in copper, TiN and AuAl₂, and in an earlier test by 38 in VN."}, "notes": ["The spectrum is that of independent particles, without local fields or spin–orbit coupling. The free electrons' damping isn't calculated, but taken as 0.1 eV. The transitions between bands are smeared by 0.1 eV, and their lifetimes, which would smooth peaks and dips, are left out.", "A reflectance is a flat surface's at normal incidence, and the colour is that of its mirror reflection in daylight. They and ε are means over polarisations. The film is free-standing and has that mean ε, and the sunlight is AM1.5G. The sphere is far smaller than the wavelength, and a value for a range is a mean over photon energy.", "These are the figures of the magnetic order that is given, and can change much with that order. The plasma energy and colour can be far off if the moments are false.", "The lowest plasmon is taken as the first energy at which ε₁ rises through zero with an ε₂ under 2, or under 5 if that zero is sharp.", "The remaining notes are on the crystal's structure and ground state.", "r²SCAN puts the magnetic metals Cr, Fe and Co too low in energy beside many of their compounds, so one that has been made can seem unstable, most of all where that element is among its competing phases.", "r²SCAN can give a metal moments that are too large, or that the real one lacks, and can choose the wrong order."], "values": {"unscreened_plasma_energy_of_free_electrons_eV": 5.32, "polarisation_of_plasmon_and_onset": "none, as they are those of the mean ε", "lowest_plasmon_eV": null, "interband_onset_eV": null, "reflectance_percent": {"450 nm": 55, "550 nm": 57, "633 nm": 56, "650 nm": 56}, "permittivity_at_633_nm": {"ε1": 13, "ε2": 31}, "interband_ε2": {"0.5 eV": 30, "0.75 eV": 28, "1 eV": 19, "1.25 eV": 19, "1.5 eV": 27, "2 eV": 31, "3 eV": 26, "5 eV": 9.6}, "colour_CIELAB": {"L*": 80, "a*": -1, "b*": 1, "C*": 2}, "sunlight_absorbed_by_an_opaque_piece_percent": 43, "daylight_through_a_10_nm_film_percent": 14, "width_of_hyperbolic_range_eV": 0.0, "absorption_of_a_small_sphere_in_water_um2_per_um3": {"400 to 700 nm": 8.4, "700 to 1350 nm": 4.2}, "mean_interband_ε2_from_800_to_2500_nm": 24}, "structure": {"cell": {"a": 3.926, "c": 7.665}, "sites": [["Nb", "2a", 0, 0, 0], ["Fe", "2b", 0, 0, 0.5], ["Ir", "2c", 0, 0.5, 0.25], ["Pt", "2d", 0, 0.5, 0.75]], "relaxed_in": "r²SCAN", "starting_structure": "a calculated one from the Alexandria database"}, "ground_state": {"method": "r²SCAN", "program": "dft", "energy_above_hull_meV_per_atom": 9, "magnetic_order": "ferromagnetic"}, "notes_on_the_results": {"notes": ["The free electrons' plasma energy is 5.32 eV (5.3 across c and 5.4 along c). The mean ε₁ first rises through zero at 1.00 eV, but with an ε₂ of 21 that is too damped to count as a plasmon. The mean ε has no plasmon up to 24 eV.", "Up to 8 eV, the mean ε₂ of the transitions between bands has local peaks of 30 at 0.6 eV and 31 at 2.1 eV. It is already over 1 at 0.3 eV, the lowest energy that is looked at, so no onset is given.", "At 633 nm, depending on the polarisation, it reflects 57% across c and 55% along c, a contrast of 2 points.", "Between 0.5 and 5 eV, a small sphere of it in water absorbs with its most prominent peak at 1.16 eV, where its cross-section for each volume is 4.6 μm² per μm³ and ε is 0.82 + 19i for the polarisation that absorbs most. By 5 eV that cross-section has risen further, to 51. The sphere's plasmon needs ε₁ near −3.5 and a small ε₂.", "From 3.02 eV to 3.98 eV, ε₁ is negative for one polarisation and positive for another, and that is the widest of several such stretches. But to count as hyperbolic it has to be larger in size than ε₂ in both, and no such range is 0.05 eV wide. Within that stretch it comes nearest at 3.32 eV, where ε is −5.1 + 25i across c and 7.1 + 20i along c."]}, "run_times": {"this_property": ["r²SCAN single point with independent-particle optics (4 atoms, 3,456 k-points, 73 bands, k·p interpolation between the k-points, spin-polarised): 3.6 min on 4 vCPUs (AMD EPYC)."]}}